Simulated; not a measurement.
{"formula": "ScMg5Pd6", "space_group": "P2/m", "property": "optical response and colour of a metal", "method": {"name": "r²SCAN", "program": "dft", "known_error": "In our tests on 21 metals, its reflectance near 633 nm missed the measured one by 4 percentage points in the median, but by 19 to 28 in copper, TiN and AuAl₂, and in an earlier test by 38 in VN."}, "notes": ["The spectrum is that of independent particles, without local fields or spin–orbit coupling. The free electrons' damping isn't calculated, but taken as 0.1 eV. The transitions between bands are smeared by 0.1 eV, and their lifetimes, which would smooth peaks and dips, are left out.", "A reflectance is a flat surface's at normal incidence, and the colour is that of its mirror reflection in daylight. They and ε are means over polarisations. The film is free-standing and has that mean ε, and the sunlight is AM1.5G. The sphere is far smaller than the wavelength, and a value for a range is a mean over photon energy.", "The lowest plasmon is taken as the first energy at which ε₁ rises through zero with an ε₂ under 2, or under 5 if that zero is sharp."], "values": {"unscreened_plasma_energy_of_free_electrons_eV": 5.83, "least_unscreened_plasma_energy_over_polarisations_eV": 5.05, "polarisation_of_plasmon_and_onset": "in the direction in which the crystal conducts best", "lowest_plasmon_eV": null, "interband_onset_eV": null, "reflectance_percent": {"450 nm": 50, "550 nm": 60, "633 nm": 64, "650 nm": 66}, "permittivity_at_633_nm": {"ε1": -8.9, "ε2": 11}, "interband_ε2": {"0.5 eV": 86, "0.75 eV": 34, "1 eV": 18, "1.25 eV": 12, "1.5 eV": 11, "2 eV": 10, "3 eV": 8.4, "5 eV": 5.1}, "plasmonic_quality_−ε1/ε2_at_633_nm": 0.81, "colour_CIELAB": {"L*": 82, "a*": 0, "b*": 9, "C*": 9}, "sunlight_absorbed_by_an_opaque_piece_percent": 29, "daylight_through_a_10_nm_film_percent": 37, "width_of_hyperbolic_range_eV": 0.0, "absorption_of_a_small_sphere_in_water_um2_per_um3": {"400 to 700 nm": 26, "700 to 1350 nm": 4.4}, "mean_interband_ε2_from_800_to_2500_nm": 27}, "structure": {"cell": {"a": 4.506, "b": 6.348, "c": 7.097, "beta": 107.76}, "sites": [["Sc", "1a", 0, 0, 0], ["Mg", "1b", 0, 0.5, 0], ["Mg", "2m", 0.331, 0, 0.6604], ["Mg", "2n", 0.3346, 0.5, 0.6682], ["Pd", "2j", 0.5, 0.2497, 0], ["Pd", "4o", 0.1651, 0.2528, 0.3316]], "relaxed_in": "r²SCAN", "starting_structure": "a calculated one from the Alexandria database"}, "ground_state": {"method": "r²SCAN", "program": "dft", "energy_above_hull_meV_per_atom": 2, "magnetic_order": "none"}, "notes_on_the_results": {"notes": ["The free electrons' plasma energy is 5.83 eV (6.2 at 38° from c, 6.2 at 20° from a and 5.1 along b). The plasmon is given for light polarised in the direction in which the crystal conducts best. That polarisation's ε₁ first rises through zero at 8.03 eV, but with an ε₂ of 2.1 that is too damped to count as a plasmon. With such a loss a zero counts only if its width is under a fifth of its energy, and this one's width is 4.27 eV. That polarisation has no plasmon up to 24 eV.", "For light polarised in the direction in which the crystal conducts best, the ε₂ of the transitions between bands is already over 1 at 0.3 eV, the lowest energy that is looked at, so no onset is given.", "At 633 nm, depending on the polarisation, the reflectance runs from 61 to 68%, a contrast of 8 points by the unrounded values.", "The absorption of a small sphere of it in water has no strong, clear peak between 0.5 and 5 eV, but rises to 89 μm² per μm³ by 5 eV. The sphere's plasmon needs ε₁ near −3.5 and a small ε₂.", "From 7.73 eV to 8 eV, the highest that is looked at, ε₁ is negative for one polarisation and positive for another. But to count as hyperbolic it has to be larger in size than ε₂ in both, and no such range is 0.05 eV wide. Within that stretch it comes nearest at 7.86 eV, where ε is −0.18 + 2.2i nearly perpendicular to the ab plane and 0.18 + 2.1i along b."]}, "run_times": {"this_property": ["r²SCAN single point with independent-particle optics (12 atoms, 300 k-points, 75-point k-mesh for the optics, 182 bands, k·p interpolation between the k-points): 47 s on 16 vCPUs (AMD EPYC)."]}}